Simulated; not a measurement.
{"formula": "HgAl4O7", "space_group": "C2/c", "property": "spin–orbit splittings at the band edges", "method": {"name": "r²SCAN with spin–orbit coupling", "program": "dft", "known_error": "In our tests on 11 semiconductors with no atom heavier than tellurium, r²SCAN's split-off energies were typically 5% under the measured ones (in Carrier and Wei, arXiv:cond-mat/0403409), while its gaps are usually too narrow, and its spin splittings have had only one test against measurement (Sakano et al., arXiv:1205.3005)."}, "notes": ["The bands, and so the gap, were made self-consistent with spin–orbit coupling, with no atom moved.", "The crystal has an inversion, which with time reversal keeps every level twofold, so no band's spins are split.", "Coordinates of k are in the reciprocal axes of the conventional cell.", "The remaining notes are on the crystal's structure and ground state.", "The gap in r²SCAN is typically 20 to 30% too narrow, by our tests."], "structure": {"cell": {"a": 12.752, "b": 8.946, "c": 5.45, "beta": 106.13}, "sites": [["Hg", "4e", 0, 0.2082, 0.25], ["Al", "8f", 0.1228, 0.4387, 0.7404], ["Al", "8f", 0.1594, 0.0831, 0.8098], ["O", "4e", 0, 0.4772, 0.25], ["O", "8f", 0.116, 0.0607, 0.0851], ["O", "8f", 0.119, 0.2519, 0.6512], ["O", "8f", 0.1956, 0.4474, 0.0741]], "relaxed_in": "r²SCAN", "starting_structure": "a guess, made by putting other elements into another crystal's structure, and relaxing or resizing it with learned potentials"}, "values": {"r²SCAN_gap_without_the_coupling_eV": 2.74, "r²SCAN_gap_with_the_coupling_eV": 2.73, "valence_top_at": "near k = (0, 0.67, 0)", "conduction_bottom_at": "Γ", "valence_spin_splitting_meV": 0, "valence_spin_splitting_coefficient_α_eV_Å": 0, "conduction_spin_splitting_meV": 0, "conduction_spin_splitting_coefficient_α_eV_Å": 0}, "ground_state": {"method": "r²SCAN", "program": "dft", "energy_above_hull_meV_per_atom": 65, "magnetic_order": "none"}, "notes_on_the_results": {"notes": ["Without the coupling, neither edge is a threefold level that lies clear of the other bands, so no split-off energy is given."]}, "run_times": {"this_property": ["r²SCAN+SOC single point with band energies (24 atoms, 36 k-points, with a search for the band edges over many further k-points): 23 s on 16 vCPUs (Intel Xeon)."]}}